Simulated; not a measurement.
{"formula": "Cd5OS4", "space_group": "I-4m2", "property": "dielectric response", "method": {"name": "r²SCAN perturbation theory, at 0 K", "program": "dft", "known_error": "In our tests against measurements, in r²SCAN, electronic permittivities of main-group and closed-shell compounds were typically 4% too high (65 crystals), and static ones under 20 were 4% off (85, mostly measured at room temperature)."}, "notes": ["In our tests on crystals that have gaps under 1.5 eV and no Pb or Bi, the electronic permittivity was up to 40% off.", "The indices and the reflectance, at normal incidence, hold well below the gap and above the vibrations, and the polarisability is by Clausius and Mossotti's relation. A single permittivity is a mean over directions, and the single index and the reflectance follow from the mean electronic permittivity. The principal indices are listed lowest first, and the birefringence is their spread.", "Tensors have x along a and y in the plane of a and b, and a Born tensor is that of the atom at its site's listed position, with a row for each direction of the field. An element's sites are numbered in the structure's order.", "The listed frequencies are harmonic, at Γ and transverse, with each degenerate set given once. Stability away from Γ wasn't calculated.", "The static permittivity is for a cell that keeps its shape, so it leaves out any part from a piezoelectric strain.", "The remaining notes are on the crystal's structure and ground state.", "The gap of an oxide of Zn, Cd, In or tetravalent Sn in r²SCAN is often half the real one."], "caution": "Some of these results are doubtful; see the notes after them.", "structure": {"cell": {"a": 4.093, "c": 27.639}, "sites": [["Cd", "2a", 0, 0, 0], ["Cd", "4e", 0, 0, 0.2165], ["Cd", "4e", 0, 0, 0.3913], ["O", "2c", 0, 0.5, 0.25], ["S", "4f", 0, 0.5, 0.0543], ["S", "4f", 0, 0.5, 0.6627]], "relaxed_in": "r²SCAN", "starting_structure": "a calculated one, made by putting other elements into a structure from the Materials Project or the Crystallography Open Database and relaxing it with the learned potential PET-OMat"}, "values": {"static_permittivity": 9.89, "electronic_permittivity": 5.72, "ionic_permittivity": 4.17, "refractive_index": 2.39, "principal_refractive_indices": [2.382, 2.382, 2.41], "birefringence": 0.029, "reflectance_below_the_gap": 0.168, "electronic_polarisability_Å3_per_formula_unit": 33.8, "static_permittivity_tensor": [[9.74, 0, 0], [0, 9.74, 0], [0, 0, 10.2]], "electronic_permittivity_tensor": [[5.67, 0, 0], [0, 5.67, 0], [0, 0, 5.81]], "born_charges_e": [{"site": "Cd1", "mean": 2.21, "tensor": [[2.17, 0, 0], [0, 2.17, 0], [0, 0, 2.28]]}, {"site": "Cd2", "mean": 2.31, "tensor": [[2.24, 0, 0], [0, 2.46, 0], [0, 0, 2.23]]}, {"site": "Cd3", "mean": 2.2, "tensor": [[2.18, 0, 0], [0, 2.18, 0], [0, 0, 2.22]]}, {"site": "O", "mean": -2.51, "tensor": [[-2.73, 0, 0], [0, -2.73, 0], [0, 0, -2.06]]}, {"site": "S1", "mean": -2.21, "tensor": [[-2.18, 0, 0], [0, -2.18, 0], [0, 0, -2.27]]}, {"site": "S2", "mean": -2.15, "tensor": [[-1.93, 0, 0], [0, -2.21, 0], [0, 0, -2.29]]}], "infrared_active_frequencies_cm-1": [38, 42, 50, 81, 87, 143, 231, 233, 247, 259, 269, 297, 343, 368], "permittivity_that_each_adds": [0.03, 0.02, 0.0, 0.0, 0.0, 0.0, 1.42, 2.08, 0.0, 0.17, 0.03, 0.0, 0.04, 0.38], "other_optical_frequencies_cm-1": [79, 131, 293, 298], "highest_polar_longitudinal_frequency_cm-1": 395}, "ground_state": {"method": "r²SCAN", "program": "dft", "energy_above_hull_meV_per_atom": 48, "magnetic_order": "none"}, "notes_on_the_results": {"notes": ["The k-mesh may be coarse for the vibrations. It wasn't refined further, since a small error in their forces would change the static permittivity by under 4%.", "The least direct gap is only 1.17 eV in r²SCAN, whose gaps are usually too narrow, so the electronic permittivity and the figures that grow with it may be too large. In our tests r²SCAN's ε∞ was 7% above measurement in GaAs, but 29% in Cu₂O, whose band edge has d states.", "Of the 4.17 that the ions add to the mean permittivity, 2.08 comes from the vibration at 233 cm⁻¹ (kinetic energy 78% S and 21% Cd), 1.42 from that at 231 cm⁻¹ (72% S and 21% Cd) and 0.38 from that at 368 cm⁻¹ (89% O). The polar vibrations' mean frequency, weighted by what each adds and taken over inverse squares, is 241 cm⁻¹. That leaves out those under 231 cm⁻¹, which together add only 0.05.", "The lowest optical vibration's kinetic energy is 85% Cd and 13% S, and the highest one's 89% O."]}, "run_times": {"this_property": ["r²SCAN DFPT Γ-point phonons, permittivity and Born charges with their ground state (10 atoms, 128 k-points, further k-points of its own for the field's response): 92 s on 16 vCPUs (AMD EPYC)."]}}